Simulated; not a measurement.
{"formula": "CoMn2SiO4", "space_group": "Cm", "property": "phonon spectrum", "method": {"name": "harmonic phonons by finite displacements in r²SCAN+U", "program": "The DFT code for the forces and phonopy 4.13 for the dynamical matrices, with our own scripts for the force constants, their interpolation and the sums", "known_error": "In our tests of r²SCAN on magnetic insulators, mostly with a U, the highest optical frequency at Γ, without any longitudinal shift, was typically 1% from the measured one and at worst 35% (17 crystals), and the entropy, which lacks the spins' part, up to 22% too low (4). Those tests had phonopy's usual interpolation, and not this one, which hasn't been tested against measurement. It's least sure for the softest sound waves, which it can make too stiff or too soft, and so for the displacements, above all in layers, chains or molecules."}, "notes": ["The force constants are from frozen waves at 6 distinct wavevectors, on a superlattice that is at least 9 Å across.", "The LO–TO splitting is from Born charges and ε∞ found by perturbation theory with PBEsol+U, on the crystal as relaxed in PBEsol+U, with a U of 3.32 eV on Co and 3.9 eV on Mn, so the longitudinal modes and the highest frequency are less sure than the rest.", "The optical frequencies at Γ are without the shift of the longitudinal modes.", "On a superlattice under 10 Å across the displacements may be off by 5% or more, since it has few of the long waves on which they rest.", "The sums over the modes are given whether or not the crystal survives to each temperature, and leave out anharmonicity, thermal expansion and the spins' part.", "An instability between the calculated wavevectors could be missed, as could a weak one to a uniform strain.", "The Debye temperature is that of a Debye spectrum with the same mean frequency, and can lie far from the usual one, which rests on the sound waves.", "Wavevectors q are in the reciprocal axes of the conventional cell. After ≡ comes the shortest equivalent one.", "The remaining notes are on the crystal's structure and ground state.", "In our tests on oxides, the gap in r²SCAN with a U missed measured ones by 0.5 eV on average, and was about as often too wide as too narrow.", "r²SCAN+U can choose the wrong magnetic order, or give one to a crystal that really has none.", "With a U, an order of the d orbitals can distort a crystal far more than it really does."], "caution": "Some of these results are doubtful; see the notes after them.", "values": {"has_imaginary_modes": false, "highest_frequency_cm-1": 943, "optical_frequencies_at_gamma_cm-1": [114, 125, 144, 178, 202, 205, 218, 229, 257, 261, 325, 347, 380, 431, 453, 497, 497, 798, 833, 875, 894], "highest_longitudinal_frequency_at_gamma_cm-1": 929, "frequencies_at_zone_boundary_cm-1": {"q = (1/2, 1/2, 1/2)": [40, 87, 95, 121, 134, 153, 179, 186, 191, 219, 225, 257, 270, 312, 336, 381, 454, 465, 494, 519, 800, 839, 884, 926], "q = (1, 0, 0) ≡ (0, 1, 0)": [58, 99, 103, 107, 126, 153, 157, 163, 210, 230, 267, 274, 277, 318, 333, 369, 434, 466, 494, 517, 800, 844, 885, 914], "q = (1/2, 1/2, 0)": [79, 88, 102, 121, 134, 150, 173, 189, 199, 205, 233, 253, 280, 316, 335, 377, 436, 477, 504, 523, 802, 846, 886, 916], "q = (1, 0, 1/2)": [81, 100, 127, 129, 130, 136, 144, 156, 191, 230, 253, 273, 284, 316, 321, 372, 429, 480, 502, 515, 800, 853, 881, 908], "q = (0, 0, 1/2)": [86, 86, 101, 113, 147, 157, 165, 178, 190, 214, 240, 255, 290, 318, 320, 407, 461, 466, 492, 502, 798, 839, 877, 943]}, "dispersion_cm-1": {"(ζ, 0, 0)": {"ζ = 0": [0, 0, 0, 114, 125, 144, 181, 205, 209, 221, 244, 257, 261, 327, 347, 384, 431, 474, 497, 505, 808, 849, 875, 898], "ζ = 1/4*": [32, 40, 78, 122, 125, 138, 175, 192, 207, 228, 245, 259, 270, 324, 340, 380, 430, 476, 502, 510, 806, 851, 877, 902], "ζ = 1/2*": [62, 81, 101, 110, 129, 150, 170, 174, 206, 221, 261, 261, 281, 321, 329, 373, 427, 477, 506, 518, 802, 852, 882, 908], "ζ = 3/4*": [74, 95, 105, 107, 128, 139, 161, 167, 214, 226, 266, 275, 278, 322, 326, 369, 429, 471, 501, 519, 801, 847, 885, 913], "ζ = 1": [58, 99, 103, 107, 126, 153, 157, 163, 210, 230, 267, 274, 277, 318, 333, 369, 434, 466, 494, 517, 800, 844, 885, 914]}, "(0, ζ, 0)": {"ζ = 0": [0, 0, 0, 114, 128, 144, 178, 202, 217, 218, 229, 261, 288, 325, 356, 380, 431, 453, 497, 516, 798, 833, 894, 910], "ζ = 1/4*": [27, 41, 76, 108, 135, 145, 177, 196, 208, 213, 239, 250, 287, 322, 353, 381, 433, 460, 497, 517, 798, 835, 894, 912], "ζ = 1/2*": [50, 78, 96, 120, 148, 156, 169, 187, 191, 203, 231, 260, 287, 316, 349, 378, 435, 467, 497, 518, 799, 839, 893, 913], "ζ = 3/4*": [58, 99, 103, 111, 130, 155, 161, 176, 207, 212, 249, 270, 284, 314, 341, 373, 435, 467, 496, 518, 800, 842, 889, 914], "ζ = 1": [58, 99, 103, 107, 126, 153, 157, 163, 210, 230, 267, 274, 277, 318, 333, 369, 434, 466, 494, 517, 800, 844, 885, 914]}, "(0, 0, ζ)": {"ζ = 0": [0, 0, 0, 115, 125, 144, 179, 202, 205, 218, 257, 261, 278, 325, 347, 387, 431, 463, 497, 504, 801, 835, 875, 930], "ζ = 1/8*": [25, 33, 50, 118, 126, 140, 177, 198, 199, 220, 258, 267, 274, 325, 342, 391, 436, 463, 496, 504, 801, 836, 876, 932], "ζ = 1/4*": [52, 62, 89, 120, 130, 139, 171, 185, 195, 221, 257, 261, 279, 322, 332, 398, 447, 464, 496, 503, 800, 838, 877, 936], "ζ = 3/8*": [75, 80, 107, 108, 144, 152, 169, 172, 192, 219, 247, 256, 288, 320, 323, 405, 457, 465, 493, 503, 799, 839, 877, 941], "ζ = 1/2": [86, 86, 101, 113, 147, 157, 165, 178, 190, 214, 240, 255, 290, 318, 320, 407, 461, 466, 492, 502, 798, 839, 877, 943]}}, "density_of_states": {"bin_width_cm-1": 50, "percent_of_modes": [1, 9, 13, 12, 10, 9, 8, 4, 4, 8, 6, 0, 0, 0, 0, 1, 7, 5, 4]}, "mean_frequency_cm-1": 358, "mean_frequency_by_element_cm-1": {"Co": 150, "Mn": 175, "Si": 556, "O": 452}, "debye_temperature_of_the_mean_frequency_K": 687, "widest_gap_cm-1": 275, "branch_groups": [{"branches": 13, "range_cm-1": [0, 290], "kinetic_energy_percent": {"Mn": 43, "O": 28, "Co": 23}}, {"branches": 2, "range_cm-1": [304, 356], "kinetic_energy_percent": {"O": 71, "Mn": 16, "Si": 12}}, {"branches": 1, "range_cm-1": [369, 407], "kinetic_energy_percent": {"O": 91}}, {"branches": 2, "range_cm-1": [425, 483], "kinetic_energy_percent": {"O": 83, "Si": 13}}, {"branches": 2, "range_cm-1": [491, 523], "kinetic_energy_percent": {"O": 80, "Si": 16}}, {"branches": 1, "range_cm-1": [798, 808], "kinetic_energy_percent": {"O": 87, "Si": 12}}, {"branches": 1, "range_cm-1": [833, 855], "kinetic_energy_percent": {"O": 71, "Si": 29}}, {"branches": 2, "range_cm-1": [875, 943], "kinetic_energy_percent": {"O": 56, "Si": 44}}], "zero_point_energy_meV_per_atom": 66.6, "vibrational_free_energy_meV_per_atom": {"50 K": 66, "100 K": 64, "200 K": 54, "298 K": 35, "600 K": -58, "1000 K": -236}, "vibrational_entropy_J_per_K_mol_atoms": {"50 K": 1.7, "100 K": 6.0, "200 K": 14.7, "298 K": 21.7, "600 K": 36.5, "1000 K": 48.6}, "isochoric_heat_capacity_J_per_K_mol_atoms": {"50 K": 3.7, "100 K": 9.2, "200 K": 15.7, "298 K": 19.1, "600 K": 22.9, "1000 K": 24.1}, "isochoric_specific_heat_at_298_K_J_per_g_K": 0.584, "mean_on_site_force_constant_N_per_m": {"Co": 96, "Mn": 122, "Si": 663, "O": 250}, "rms_displacement_along_one_axis_at_298_K_Å": {"Co": 0.101, "Mn": 0.097, "Si": 0.081, "O": 0.098}, "rms_displacement_along_one_axis_at_0_K_Å": {"Co": 0.048, "Mn": 0.047, "Si": 0.043, "O": 0.059}, "rms_displacement_by_axis_at_298_K_Å": {"Co": {"a": 0.103, "b": 0.086, "c": 0.094}, "Mn": {"a": 0.09, "b": 0.086, "c": 0.102}, "Si": {"a": 0.085, "b": 0.071, "c": 0.077}, "O": {"a": 0.096, "b": 0.092, "c": 0.096}}}, "structure": {"cell": {"a": 7.141, "b": 6.861, "c": 5.102, "beta": 128.57}, "sites": [["Co", "2a", 0, 0, 0], ["Mn", "4b", 0.0754, 0.2159, 0.6561], ["Si", "2a", 0.5806, 0, 0.1504], ["O", "2a", 0.5943, 0, 0.4814], ["O", "2a", 0.8579, 0, 0.2771], ["O", "4b", 0.4464, 0.1927, 0.9133]], "relaxed_in": "r²SCAN+U (U = 2.3 eV on Co and 1.7 eV on Mn)", "starting_structure": "a calculated one from the Alexandria database"}, "ground_state": {"method": "r²SCAN+U", "program": "dft", "energy_above_hull_meV_per_atom": 372, "magnetic_order": "antiferromagnetic"}, "notes_on_the_results": {"notes": ["For the interpolation, each force constant, apart from the dipoles' part, which is summed by Ewald's method, is shared among its pair's periodic images, with weights that fall as the seventh power of their distance, and the shares are then adjusted to meet Born and Huang's conditions of rotational invariance and zero stress. That leaves the modes at the superlattice's own wavevectors as they were calculated.", "The zone's boundary is listed only where a wave doubles the cell. The softest mode there has 54% of its kinetic energy on Mn, 27% on O and 14% on Si.", "The forces are those of its calculated antiferromagnetic order at 0 K.", "Its d or f orbitals are ordered, and how its modes split depends on which of their states the search found.", "The dispersion's lines are in the reciprocal axes of the conventional cell, and run from Γ up to the wave that doubles the primitive cell. A point with * is interpolated, which is least sure for the lowest branches, and can make a real mode imaginary, or an imaginary one real. At ζ = 0 the longitudinal modes have their shift for that direction. On a superlattice under 10 Å across, a low mode with * can be off by half or more, as one was in our test of HfVGe.", "The remaining notes are on the crystal's structure and ground state.", "The crystal's relaxation began in space group Fmm2 with 8 atoms in the primitive cell, and didn't keep that symmetry.", "The lowest calculated mixture of competing phases rests on the fitted energy of Co, with which that metal's compounds are usually off by 0.1 eV for each of its atoms, and seldom by over 0.3. Alloys and other metal-rich compounds of Co are left out in r²SCAN+U, and one of them might lower the mixture.", "The pattern of the opposed spins is in doubt, since the order that was lowest in rougher runs seems to lack a change of structure by which the ground state gained."]}, "run_times": {"this_property": ["r²SCAN+U single point, 121 runs (spin-polarised): from 24 s to 2.6 min (both of those: 16 atoms, 288 k-points) on 16 vCPUs, summing to 2.7 h.", "PBEsol+U single point, 4 runs (16 atoms, spin-polarised): from 8 s (30 k-points, light settings) to 18 s (48 k-points) on 4 vCPUs, summing to 46 s.", "PBEsol+U single point, 2 runs (16 atoms, spin-polarised): 20 s (196 k-points) and 30 s (240 k-points) on 16 vCPUs (AMD EPYC).", "PBEsol+U search for the lowest filling of the orbitals, 2 runs (16 atoms, 16 k-points, spin-polarised, light settings): 6 to 31 s each on 4 vCPUs (Intel Xeon).", "PBEsol+U relaxation (16 atoms, 100 k-points, spin-polarised, 7 steps): 26 s on 16 vCPUs (AMD EPYC).", "PBEsol+U single point with band energies, 3 runs (16 atoms, 196 k-points, spin-polarised): from 15 s (bands at 27 k-points) to 35 s (bands at 188 k-points) on 16 vCPUs (AMD EPYC), summing to 66 s.", "PBEsol+U DFPT permittivity and Born charges with their ground state (16 atoms, 196 k-points, further k-points of its own for the field's response, spin-polarised): 4.5 min on 16 vCPUs (AMD EPYC).", "phonopy, phonon spectrum and thermal properties from given force constants (8 atoms): 3 s on 4 vCPUs (AMD EPYC).", "phonopy, phonon spectrum and thermal properties from given force constants (8 atoms): 16 s on 1 vCPU (Intel Xeon).", "phonopy, phonon density of states from given force constants (8 atoms): 7 s on 1 vCPU (Intel Xeon).", "phonopy, phonon dispersion from given force constants (8 atoms): 1 s on 1 vCPU (Intel Xeon).", "Together these used 45 vCPU-hours."]}}